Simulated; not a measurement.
{"formula": "ZnAlON", "space_group": "Pmc2_1", "property": "electronic permittivity and Born charges", "method": {"name": "HSE06 perturbation theory, with the ions held, on the structure from r²SCAN", "program": "dft", "known_error": "In our tests of HSE06 on 19 crystals without moments, the electronic permittivity was typically 2% from the measured one, and at worst 35% too low."}, "notes": ["The indices and the reflectance, at normal incidence, hold well below the gap and above the vibrations, and the polarisability is by Clausius and Mossotti's relation. A single permittivity is a mean over directions, and the single index and the reflectance follow from the mean electronic permittivity. The principal indices are listed lowest first, and the birefringence is their spread.", "Tensors have x along a and y in the plane of a and b, and a Born tensor is that of the atom at its site's listed position, with a row for each direction of the field.", "The structure's stability wasn't tested in HSE06.", "The remaining notes are on the crystal's structure and ground state.", "The gap of an oxide of Zn, Cd, In or tetravalent Sn in r²SCAN is often half the real one."], "caution": "Some of these results are doubtful; see the notes after them.", "values": {"electronic_permittivity": 3.97, "refractive_index": 1.99, "principal_refractive_indices": [1.985, 1.989, 2.003], "birefringence": 0.018, "reflectance_below_the_gap": 0.11, "electronic_polarisability_Å3_per_formula_unit": 5.27, "electronic_permittivity_tensor": [[3.94, 0, 0], [0, 3.96, 0], [0, 0, 4.01]], "born_charges_e": [{"site": "Zn", "mean": 1.95, "tensor": [[1.88, 0, 0], [0, 2.04, 0.06], [0, 0.01, 1.94]]}, {"site": "Al", "mean": 2.65, "tensor": [[2.64, 0, 0], [0, 2.5, 0.19], [0, -0.04, 2.8]]}, {"site": "O", "mean": -2.26, "tensor": [[-2.21, 0, 0], [0, -2.33, -0.01], [0, 0.1, -2.24]]}, {"site": "N", "mean": -2.34, "tensor": [[-2.31, 0, 0], [0, -2.21, 0.06], [0, 0.07, -2.49]]}]}, "structure": {"cell": {"a": 3.161, "b": 5.446, "c": 5.157}, "sites": [["Zn", "2a", 0, 0.1806, 0], ["Al", "2b", 0.5, 0.3437, 0.4848], ["O", "2a", 0, 0.1888, 0.5871], ["N", "2b", 0.5, 0.347, 0.1282]], "relaxed_in": "r²SCAN", "starting_structure": "a calculated one from the Open Quantum Materials Database"}, "ground_state": {"method": "r²SCAN", "program": "dft", "energy_above_hull_meV_per_atom": 59, "magnetic_order": "none"}, "notes_on_the_results": {"notes": ["Those differ slightly, which adds to the error of any difference between the runs, and can by itself fail a check.", "The field's first k-mesh was too coarse, so HSE06's response is from a finer one.", "The remaining notes are on the crystal's structure and ground state.", "The crystal lies 59 meV per atom above another structure of this formula, one from OQMD in space group Pmc2_1 too but with its atoms arranged differently."]}, "run_times": {"this_property": ["HSE06 single point (8 atoms, 54 k-points): 8 s on 16 vCPUs (AMD EPYC).", "HSE06 DFPT permittivity and Born charges with their ground state (8 atoms, 54 k-points): 3.1 min on 16 vCPUs (AMD EPYC).", "HSE06 DFPT permittivity and Born charges with their ground state (8 atoms, 250 k-points, further k-points of its own for the field's response): 96 s on 16 vCPUs (Intel Xeon).", "Together these used 78 vCPU-minutes."]}}